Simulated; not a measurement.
{"formula": "V5S8", "space_group": "P312", "property": "Bader charges", "method": {"name": "r²SCAN+rVV10, with Bader's analysis of the density", "program": "our DFT code", "known_error": "In our tests on over 100 crystals, our DFT code's and VASP's mean charges of an element differed by 0.01 e in the median, and by about 0.3 e at most, in perchlorates, where our DFT code's match a calculation with all the electrons."}, "notes": ["Sites are numbered by element in the order of the structure's list, and are given only where an element's atoms differ by 0.05 e or more.", "A Bader charge is not an oxidation state: in a salt it's usually smaller, and in an alloy it also counts how the atoms share the space.", "Our own script averages the atoms' charges, and gives any maximum of the density on a bond between two like atoms of a non-metal or metalloid to those atoms.", "Electrons between the atoms, as in an electride, count as an atom's unless the density has a maximum there.", "The remaining notes are on the crystal's structure and ground state.", "Without a U, r²SCAN+rVV10 can turn an insulating sulfide or selenide with moments into a metal, as r²SCAN did GaV₄S₈ in our tests, though most such metals had no gap in HSE06 either.", "r²SCAN+rVV10 can give a metal moments that are too large, or that the real one lacks, and can choose the wrong order.", "r²SCAN's large moments on V made several metals' volumes over 5% too large in our tests."], "caution": "The crystal's structure or ground state is in some doubt; see the notes after the results.", "structure": {"cell": {"a": 5.543, "c": 23.675}, "sites": [["V", "1a", 0, 0, 0], ["V", "2g", 0, 0, 0.126], ["V", "2g", 0, 0, 0.3775], ["V", "2h", "1/3", "2/3", 0.1251], ["V", "2h", "1/3", "2/3", 0.2512], ["V", "2h", "1/3", "2/3", 0.3778], ["V", "2i", "2/3", "1/3", 0.1255], ["V", "2i", "2/3", "1/3", 0.3775], ["S", "6l", 0.0013, 0.3345, 0.6845], ["S", "6l", 0.3333, -0.0012, 0.5614], ["S", "6l", 0.3344, 0.0008, 0.064], ["S", "6l", 0.3343, 0.0014, 0.1871]], "relaxed_in": "r²SCAN+rVV10", "starting_structure": "a guess, made by putting other elements into another crystal's structure, and relaxing or resizing it with learned potentials"}, "values": {"mean_charges_e": {"V": 1.44, "S": -0.9}, "charges_of_unlike_sites_e": {"V1": 1.46, "V2": 1.41, "V3": 1.46, "V4": 1.41, "V5": 1.46, "V6": 1.47, "V7": 1.41, "V8": 1.46, "S1": -0.95, "S2": -0.76, "S3": -0.95, "S4": -0.94}, "mean_basin_volumes_Å3": {"V": 9.2, "S": 20.5}}, "ground_state": {"method": "r²SCAN+rVV10", "program": "our DFT code", "energy_above_hull_meV_per_atom": 29, "magnetic_order": "antiferromagnetic", "kind_of_order_is_decided_in_this_method": false}, "notes_on_the_results": {"notes": ["The remaining notes are on the crystal's structure and ground state.", "The crystal lies 29 meV per atom above another structure of this formula, one from the Materials Project in space group C2/m.", "The magnetic order is undecided, since the lowest states are too close to rank with confidence.", "In its magnetic order, a distortion shifts atoms by up to 0.02 Å, which is averaged out in the structure that is given."]}, "run_times": {"this_property": ["Our DFT code, r²SCAN+rVV10 single point with Bader charges (78 atoms, 96 k-points, spin-polarised): 2.8 h on 16 vCPUs (AMD EPYC)."]}}